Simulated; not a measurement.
{"property": "binding energies and charge levels of a defect pair", "host": "α-Al₂O₃", "formula": "Al2O3", "space_group": "R-3c", "defect": "Zr on a site of Al next to an interstitial H", "symbol": "Zr_Al–H_i", "method": "The defects' values and the gaps are calculated by DFT, and not measured. The main ones are the hybrid HSE06's, with PBE0's and r²SCAN's beside them where those were obtained. The program is the DFT code, a plane-wave PAW code, at 420 eV, with one mean-value k-point in each supercell. In every functional the cell is held at r²SCAN's lattice, and the host's sites and the distances between them are r²SCAN's. At each charge r²SCAN relaxed many starts in the small cell (sites, bonds made or broken, spins and random moves), and the best of those in the main cell. HSE06 then relaxed the best few at the charges that might be stable, with further starts where a carrier might settle on one atom. PBE0, whose gap is wider, relaxed HSE06's lowest states again. Charged cells have Kumagai and Oba's correction (Phys. Rev. B 89, 195205), by our own code, with the static permittivity. Band edges are the perfect crystal's in the same functional, a hybrid's from a coarse mesh plus r²SCAN's change to a fine one, and they aren't shifted to the measured gap. As a check of the size, r²SCAN's lowest structures were relaxed again in the large cell. There is no spin–orbit coupling, dispersion term or vibrational energy. Each run's spin is collinear and fixed. Open shells with no net spin were tried only on dangling bonds in a covalent crystal, or where some moments had turned over by themselves. Holes on separate anions were mostly tried only with parallel spins, so their net spin is undecided.", "known_error": "Against 60 measured levels of pairs, most of them in Si and none a deep one in an oxide, this method's HSE06 missed by 0.09 eV on average and by at most 0.42, so close levels or spins may be in the wrong order, and 14 of the 60 came out metastable or at or beyond a band's edge. Against 18 measured binding energies HSE06 missed by 0.21 eV on average and by at most 0.74, nearly always binding too strongly. Other functionals' values weren't checked against measurements. Levels in wide-gap oxides and nitrides are probably less sure, since they move with the share of exact exchange. The large cell moved about 95% of r²SCAN's levels and bindings by 0.09 eV or less, though it tends to move a layered host's further. Searching 61 defects again, with three times the random moves, found a lower state in HSE06 for 5 of them, by 0.2 to 0.5 eV, and at 7 of 183 stable charges.", "definitions": "The two parts are nearest neighbours of their kinds of site, and an interstitial lies beside its partner or on an atom beside it. A binding energy is the separate parts' energy less the pair's, so it's positive where they attract. At a fixed charge the parts share it in the cheapest way that their counted states allow, which may leave a hole (h⁺) or an electron (e⁻) to the crystal. At a given Fermi level each has its own stable charge, and electrons come and go at that level. A neutral defect is the lowest of its neutral state and its charged ones with their carriers given to the crystal, at the band's edge or self-trapped. Each charge has the lowest sites, shape and spin that were found for it, so a level may join states on unlike sites. Levels are thermodynamic. Stable charges, structures and unlabelled values are HSE06's. A level at or just beyond an edge is of a localised state, and may lie inside the real gap, above all where HSE06's is too narrow. Another functional's values are for the same charges, from its own valence band, and may lie outside its own gap. They're left out where no such state was obtained in it, or its lowest isn't counted. A state isn't counted if a carrier has over 30% of its weight spread on the far half of the atoms, so shallow, hydrogen-like levels are missing, and such a donor or acceptor shows as charged across the gap. Nor is one in which the host breaks down at an extreme charge, by joining its anions with more holes than the parts bring or by further atoms leaving their sites, though most that have a milder charge's shape do count, as do most pairs with v_O at +2. Such states weren't searched in full. A state's energy is its cell's less the perfect cell's, with its electrons exchanged at the valence band's top and no reservoir for its atoms. Its nearest atoms are in Å from its middle. An atom's moment is the spin in its share of the cell, which can be a neighbour's dangling bond's. A small v is a vacancy.", "notes_with_values_in_HSE06_unless_they_name_another_method": ["Some of these results are doubtful; see the notes after them."], "band_gap_eV": {"HSE06": 8.11, "PBE0": 8.86, "r2SCAN": 7.14}, "binding_energies": {"at_fixed_charge": [{"reaction": "Zr_Al(+1) + H_i(+1) → Zr_Al–H_i(+2)", "binding_eV": {"HSE06": -0.24, "PBE0": -0.24, "r2SCAN": -0.29, "r2SCAN_in_the_large_cell": -0.31}}, {"reaction": "Zr_Al(+1) + H_i(-1) → Zr_Al–H_i(0)", "binding_eV": {"HSE06": 2.22, "PBE0": 2.22, "r2SCAN": 2.26, "r2SCAN_in_the_large_cell": 2.26}}, {"reaction": "Zr_Al(0) + H_i(-1) → Zr_Al–H_i(-1)", "binding_eV": {"HSE06": 1.38, "PBE0": 1.37, "r2SCAN": 1.42, "r2SCAN_in_the_large_cell": 1.41}}, {"reaction": "Zr_Al(-1) + H_i(-1) → Zr_Al–H_i(-2)", "binding_eV": {"HSE06": 0.75, "PBE0": 0.75, "r2SCAN": 0.78, "r2SCAN_in_the_large_cell": 0.79}}], "by_fermi_level_in_HSE06": [{"fermi_level": "the valence band's top", "reaction": "Zr_Al(+1) + H_i(+1) → Zr_Al–H_i(+2)", "binding_eV": {"HSE06": -0.24}}, {"fermi_level": "mid-gap", "reaction": "Zr_Al(+1) + H_i(+1) → Zr_Al–H_i(+2)", "binding_eV": {"HSE06": -0.24}}, {"fermi_level": "the conduction band's bottom", "reaction": "Zr_Al(-1) + H_i(-1) → Zr_Al–H_i(-2)", "binding_eV": {"HSE06": 0.75}}], "between_neutral_defects_in_HSE06": {"binding_eV": {"HSE06": 3.45}, "with_their_carriers_in_the_crystal": []}}, "stable_charges_in_HSE06": [2, 0, -1, -2], "charge_transition_levels": [{"transition": "(+2/0)", "above_valence_band_eV": {"HSE06": 4.26, "PBE0": 4.64, "r2SCAN": 3.36, "r2SCAN_in_the_large_cell": 3.35}, "below_conduction_band_in_HSE06_eV": 3.85}, {"transition": "(0/-1)", "above_valence_band_eV": {"HSE06": 6.98, "PBE0": 7.36, "r2SCAN": 6.26, "r2SCAN_in_the_large_cell": 6.26}, "below_conduction_band_in_HSE06_eV": 1.13}, {"transition": "(-1/-2)", "above_valence_band_eV": {"HSE06": 8.0, "PBE0": 8.39, "r2SCAN": 7.21, "r2SCAN_in_the_large_cell": 7.19}, "below_conduction_band_in_HSE06_eV": 0.11}], "levels_of_metastable_charges_between": [{"transition": "(+2/+1)", "above_valence_band_eV": {"HSE06": 5.41, "r2SCAN": 4.36}, "below_conduction_band_in_HSE06_eV": 2.7}, {"transition": "(+1/0)", "above_valence_band_eV": {"HSE06": 3.11, "r2SCAN": 2.36}, "below_conduction_band_in_HSE06_eV": 5.0}], "parts_alone": {"Zr_Al": {"stable_charges_in_HSE06": [1, 0, -1], "charge_transition_levels": [{"transition": "(+1/0)", "above_valence_band_eV": {"HSE06": 6.14, "PBE0": 6.52, "r2SCAN": 5.41, "r2SCAN_in_the_large_cell": 5.41}, "below_conduction_band_in_HSE06_eV": 1.97}, {"transition": "(0/-1)", "above_valence_band_eV": {"HSE06": 7.37, "PBE0": 7.77, "r2SCAN": 6.57, "r2SCAN_in_the_large_cell": 6.56}, "below_conduction_band_in_HSE06_eV": 0.73}]}, "H_i": {"stable_charges_in_HSE06": [1, -1], "charge_transition_levels": [{"transition": "(+1/-1)", "above_valence_band_eV": {"HSE06": 5.49, "PBE0": 5.87, "r2SCAN": 4.64, "r2SCAN_in_the_large_cell": 4.64}, "below_conduction_band_in_HSE06_eV": 2.62}], "levels_of_metastable_charges_between": [{"transition": "(+1/0)", "above_valence_band_eV": {"HSE06": 6.06, "PBE0": 6.45, "r2SCAN": 5.1, "r2SCAN_in_the_large_cell": 5.1}, "below_conduction_band_in_HSE06_eV": 2.04}, {"transition": "(0/-1)", "above_valence_band_eV": {"HSE06": 4.91, "PBE0": 5.3, "r2SCAN": 4.18, "r2SCAN_in_the_large_cell": 4.17}, "below_conduction_band_in_HSE06_eV": 3.19}]}}, "states": [{"method": "HSE06", "charge": 2, "stable_for_fermi_levels_eV": [0.0, 4.26], "net_spin_μB": 0, "structure": "One Al lies between the sites, with 6 O at 1.79 to 2.02 Å. One H lies between the sites, with 1 O at 0.98 Å. One Zr lies on a 6-fold site of Al, with 6 O at 1.90 to 2.26 Å. A 6-fold site of Al is empty, 1.60 Å from the Al, 1.40 Å from the H and 2.62 Å from the Zr.", "energy_eV": {"HSE06": -3669.239}, "of_which_Kumagai_Oba_correction_eV": 0.921, "nearest_atoms": ["Al -0.02 -0.33 1.50", "H 0.09 -1.58 -0.68", "Zr -0.04 2.23 -0.72", "O 0.69 -1.71 -1.44", "O -0.90 -1.72 0.75", "O -0.81 1.15 0.88", "O 1.64 -0.41 0.80", "O 0.87 0.79 -1.57", "O -1.86 2.54 -1.45", "O 0.67 -1.66 2.82", "O -1.55 -0.27 2.82", "O 0.78 0.96 2.83", "O 0.93 3.88 -1.45", "O -1.53 -0.28 -1.53", "O 1.45 2.44 0.80", "O -0.82 3.71 0.80", "Al 2.37 -1.67 -0.56", "Al -0.07 -3.16 -2.34", "Al -0.06 -0.33 -2.73", "Al -2.37 -1.60 -0.63", "Al -0.05 -0.32 3.98", "O -1.68 -3.16 -1.42", "O 1.62 -2.94 0.76"], "next_state_found": {"method": "HSE06", "higher_by_eV": {"HSE06": 0.11}, "net_spin_μB": 0, "structure": "One H lies between the sites, with 1 O at 0.99 Å. One Zr lies on a 6-fold site of Al, with 6 O at 1.93 to 2.29 Å. Those two atoms are 2.97 Å apart."}}, {"method": "HSE06", "charge": 1, "stable_for_fermi_levels_eV": null, "net_spin_μB": 1, "structure": "One H lies between the sites, with 1 O at 1.59 Å and 1 Zr at 1.93 Å. One Zr lies on a 6-fold site of Al, with 1 H at 1.93 Å and 6 O at 1.99 to 2.14 Å. Those two atoms are 1.93 Å apart. Its largest moments, in μB, are 0.53 on H, 0.16 on O and 0.11 on Zr.", "energy_eV": {"HSE06": -3663.829}, "of_which_Kumagai_Oba_correction_eV": 0.331}, {"method": "HSE06", "charge": 0, "stable_for_fermi_levels_eV": [4.26, 6.98], "net_spin_μB": 0, "structure": "One H lies between the sites, with 1 Zr at 1.73 Å, 1 Al at 1.80 Å and 3 O at 2.09 Å. One Zr lies on a 6-fold site of Al, with 1 H at 1.73 Å and 6 O at 2.02 to 2.18 Å. Those two atoms are 1.73 Å apart.", "energy_eV": {"HSE06": -3660.724}, "of_which_Kumagai_Oba_correction_eV": 0, "nearest_atoms": ["H 0.00 0.00 -0.86", "Zr 0.00 0.00 0.86", "Al 0.00 0.00 -2.66", "O 1.05 1.60 0.22", "O 0.86 -1.71 0.22", "O -1.91 0.11 0.22", "O 1.76 -0.11 -1.99", "O -0.97 -1.47 -1.99", "O -0.79 1.58 -1.99", "O -0.80 1.30 2.43", "O 1.52 0.04 2.43", "O -0.73 -1.34 2.43"]}, {"method": "HSE06", "charge": -1, "stable_for_fermi_levels_eV": [6.98, 8.0], "net_spin_μB": 1, "structure": "One H lies between the sites, with 1 Al at 1.68 Å and 1 Zr at 1.76 Å. One Zr lies on a 6-fold site of Al, with 1 H at 1.76 Å and 6 O at 2.07 to 2.22 Å. Those two atoms are 1.76 Å apart. Its largest moments, in μB, are 0.64 on Zr.", "energy_eV": {"HSE06": -3653.747}, "of_which_Kumagai_Oba_correction_eV": 0.005, "nearest_atoms": ["H -0.02 0.00 -0.88", "Zr 0.02 0.00 0.88", "Al 0.00 -0.01 -2.57", "O 1.11 1.63 0.19", "O 0.88 -1.77 0.19", "O -0.80 1.59 -2.00", "O -1.98 0.11 0.23", "O -0.98 -1.51 -1.99", "O 1.79 -0.12 -1.99", "O -0.81 1.29 2.47", "O 1.55 0.03 2.49", "O -0.74 -1.36 2.47"]}, {"method": "HSE06", "charge": -2, "stable_for_fermi_levels_eV": [8.0, 8.11], "net_spin_μB": 2, "structure": "One H lies between the sites, with 1 Al at 1.61 Å and 1 Zr at 1.78 Å. One Zr lies on a 6-fold site of Al, with 1 H at 1.78 Å and 6 O at 2.15 to 2.26 Å. Those two atoms are 1.78 Å apart. Its largest moments, in μB, are 1.18 on Zr, 0.13 on H, 0.10 on O, 0.10 on O and 0.10 on O.", "energy_eV": {"HSE06": -3645.747}, "of_which_Kumagai_Oba_correction_eV": 0.363, "nearest_atoms": ["H 0.00 0.00 0.89", "Zr 0.00 0.00 -0.89", "Al 0.00 0.00 2.50", "O -0.99 1.52 2.00", "O -0.82 -1.62 2.00", "O 1.81 0.10 2.00", "O 1.14 -1.69 -0.20", "O 0.89 1.83 -0.20", "O -2.03 -0.15 -0.20", "O -0.74 1.37 -2.52", "O -0.81 -1.33 -2.52", "O 1.56 -0.04 -2.52"], "next_state_found": {"method": "HSE06", "higher_by_eV": {"HSE06": 0.17}, "net_spin_μB": 0, "structure": "One O lies between the sites, with 3 Al at 1.79 to 1.90 Å, 1 Zr at 2.01 Å, 3 O at 2.16 to 2.32 Å and 1 H at 2.18 Å. One Zr lies 0.35 Å from a 6-fold site of Al, with 1 H at 1.89 Å, 6 O at 2.01 to 2.35 Å and 1 Al at 2.54 Å. One H lies between the sites, with 1 Al at 1.63 Å and 1 Zr at 1.89 Å. A 4-fold site of O is empty, 1.17 Å from the O, 1.52 Å from the Zr and 1.26 Å from the H."}}, {"method": "HSE06", "charge": -3, "stable_for_fermi_levels_eV": null, "net_spin_μB": 1, "structure": "One Zr lies 0.33 Å from a 6-fold site of Al, with 1 H at 1.92 Å, 6 O at 2.13 to 2.27 Å and 3 Al at 2.55 to 2.73 Å. One H lies between the sites, with 2 Al at 1.67 to 1.73 Å, 1 Zr at 1.92 Å and 1 O at 2.00 Å. Those two atoms are 1.92 Å apart. Of the host's other atoms, these have drawn apart: O–Al from 1.97 to 2.68 Å. Its largest moments, in μB, are 0.52 on Zr.", "energy_eV": {"HSE06": -3637.115}, "of_which_Kumagai_Oba_correction_eV": 1.044}, {"method": "HSE06", "charge": -4, "stable_for_fermi_levels_eV": null, "net_spin_μB": 0, "structure": "One Zr lies on a 6-fold site of Al, with 1 H at 1.81 Å, 6 O at 2.12 to 2.29 Å and 3 Al at 2.61 to 2.74 Å. One H lies between the sites, with 1 Al at 1.67 Å and 1 Zr at 1.81 Å. Those two atoms are 1.81 Å apart. Of the host's other atoms, these have drawn together: Al–Al from 3.85 to 2.56 Å. Of the host's other atoms, these have drawn apart: Al–O from 1.97 to 2.59 Å, Al–O from 1.97 to 2.85 Å and Al–O from 1.97 to 2.89 Å.", "energy_eV": {"HSE06": -3628.516}, "of_which_Kumagai_Oba_correction_eV": 1.898}], "search": {"charges_tried": [-4, -3, -2, -1, 0, 1, 2], "r2SCAN_relaxations_in_the_small_cell": 445, "r2SCAN_relaxations_in_the_main_cell": 45, "HSE06_relaxations": 25}, "host_crystal": {"lattice": "relaxed in r²SCAN", "primitive_cell_Å": ["-4.7587 0.0000 0.0000", "2.3794 -4.1212 0.0000", "-2.3794 1.3737 4.3315"], "atoms_Å": ["Al -4.7587 0.0000 1.9243", "Al 0.0000 -2.7474 2.4072", "Al -2.3794 -1.3737 0.2415", "Al -2.3794 -1.3737 4.0901", "O -3.3008 0.0000 3.2487", "O -1.4579 -2.7474 1.0829", "O -3.1083 -2.8586 3.2487", "O -1.6504 0.1112 1.0829", "O -0.7289 -1.2626 3.2487", "O -4.0298 -1.4849 1.0829"], "static_permittivity_in_r2SCAN_xx_yy_zz": [9.3, 9.3, 11.3], "supercells": {"small": {"atoms": 80, "nearest_image_Å": 9.5}, "main": {"atoms": 190, "nearest_image_Å": 12.7, "matrix": [[-2, -3, -1], [0, 2, -1], [3, 0, -1]], "k_point": [0.23, -0.23, -0.25]}, "large": {"atoms": 380, "nearest_image_Å": 16.1}}}, "notes_on_the_results": {"notes_with_values_in_HSE06_unless_they_name_another_method": ["Zr_Al(-3) has a state in which atoms of the host have left their sites to take the further electrons, which isn't counted. It would lie under the more positive charges for a Fermi level above 8.06 eV.", "Zr_Al(-2) has a state in which atoms of the host have left their sites to take the further electrons, which isn't counted. It would lie under the more positive charges for a Fermi level above 8.03 eV."]}, "run_times": ["search of many r²SCAN relaxations, four at a time, in the small cell, 11 runs (80 to 81 atoms): 347 to 1,516 s each on 16 vCPUs (AMD EPYC).", "r²SCAN relaxation, in the main cell, 46 runs: 32 to 178 s each on 8 vCPUs (AMD EPYC, Intel Xeon).", "HSE06 band edges, in the primitive cell (10 atoms): 9 s on 32 vCPUs (AMD EPYC).", "r²SCAN band edges, in the primitive cell, 2 runs (10 atoms): 8 to 29 s each on 32 vCPUs (AMD EPYC).", "HSE06 relaxation, in the main cell, 26 runs: 5 to 14 s each on one H100.", "r²SCAN relaxation, in the large cell: 32 s on 32 vCPUs (AMD EPYC).", "r²SCAN relaxation, in the large cell, 4 runs: 6 to 10 s each on one H100.", "PBE0 relaxation, in the main cell, 5 runs: 5 to 12 s each on one H100.", "PBE0 band edges, in the primitive cell (10 atoms): 10 s on 32 vCPUs (AMD EPYC)."]}